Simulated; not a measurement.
{"material": "Si₀.₂₅Ge₀.₇₅/Si₀.₅Ge₀.₅ on Si₀.₂₅Ge₀.₇₅(110)", "family": "junctions of silicon, germanium and tin", "design": {"substrate": "Si0.25Ge0.75", "face": "110", "first": "Si0.25Ge0.75", "second": "Si0.5Ge0.5"}, "junction": "Si₀.₂₅Ge₀.₇₅/Si₀.₅Ge₀.₅ on Si₀.₂₅Ge₀.₇₅(110)", "substrate": "Si0.25Ge0.75", "face": "110", "method": "VASP. Each layer is strained to the substrate's lattice and relaxed in r²SCAN+rVV10. Its band edges are HSE06's, plus the shift that spin–orbit coupling gives the valence edge in r²SCAN. A superlattice of the two, relaxed in r²SCAN, lines them up. An alloy's conduction edge is the centre of its lowest unfolded valley. Its valence edge comes from the centre of its cell's three top levels, split again by the standard three-band formula, with its parents' calculated splitting under this strain and the cell's own strength of spin–orbit coupling.", "check_against_measurements": {"summary": "Against 19 measured junctions on (001), the barrier for holes missed by 0.10 eV on average, which passed narrowly. Most were measured by only one laboratory each, 17 have pure silicon as one side, and only three differ in tin, by up to 10%. The four barriers for electrons all join silicon to alloys with at most 35% germanium, so those in germanium-rich or tin alloys are unchecked, as are junctions of germanium with its tin alloys, the (110) face and the gaps.", "properties": {"barrier for holes": {"bar": "met", "least_change_taken_as_resolved": "0.2 eV"}, "barrier for electrons": {"bar": "missed, with only four measured junctions against the six needed, though those were 0.05 eV off on average", "least_change_taken_as_resolved": "0.2 eV"}}}, "limits": "The atoms are at rest and the interfaces abrupt. Each layer is taken as coherent and uniform, whether or not it could be grown so. This method's gaps are mostly too small, by up to about 0.3 eV in cubic III–V compounds, 0.5 in cubic II–VI ones and 0.9 in ZnO, so it can close a narrow gap that is really open. Against the centre of the top levels in cells of 256 atoms, in r²SCAN without spin–orbit coupling, an alloy's valence edge was mostly within 0.04 eV, but up to 0.12 too low in alloys of very unlike anions, whose highest, partly localised level lay up to 0.18 above it. The small cell also mixes the valleys, so the conduction edge can lie 0.3 eV above the cell's lowest level, and is then uncertain by about 0.1.", "definition": "A barrier is the step in energy that a carrier meets in passing from the first layer into the second, as the mean of the superlattice's two interfaces. For electrons it is the second layer's conduction edge less the first's, and for holes the first layer's valence edge less the second's.", "barriers_eV": {"HSE06": {"electrons": -0.152, "holes": 0.124}, "HSE06 with spin–orbit coupling": {"electrons": -0.152, "holes": 0.171}}, "alignment_as_calculated": "of type II, with electrons in the second layer and holes in the first, whose edges lie 0.79 eV apart, though its smaller barrier is near enough to zero for the method's error to change the type", "first_layer": {"material": "Si0.25Ge0.75", "cell": "one special quasirandom structure of 32 atoms", "unstrained_a_by_Vegards_law_A": 5.596, "mean_strain_in_plane_percent": 0.0, "strain_along_growth_axis_percent": -0.17, "mean_tensile_stress_in_plane_GPa": 0.2, "mean_bond_lengths_A": {"Ge–Ge": 2.44, "Si–Ge": 2.403, "Si–Si": 2.367}, "band_gap_eV": {"HSE06": 1.021, "HSE06 with spin–orbit coupling": 0.943}, "HSE06_valleys_above_conduction_edge_eV": {"Δ": [0.02, 0.02, 0.0], "X": [0.15, 0.13, 0.08], "L": [0.09, 0.09, 0.1, 0.12], "Γ": [0.67]}, "splitting_of_top_two_valence_bands_from_its_parents_under_this_strain_eV": 0.0, "small_cells_own_highest_level_above_the_valence_edge_eV": 0.01, "structure_before_relaxing": {"cell_A": [[7.914, 0.0, 0.0], [0.0, 11.192, 0.0], [0.0, 0.0, 7.914]], "symbols": ["Ge", "Ge", "Ge", "Ge", "Ge", "Ge", "Ge", "Si", "Si", "Ge", "Ge", "Ge", "Ge", "Ge", "Ge", "Ge", "Ge", "Ge", "Ge", "Ge", "Ge", "Ge", "Si", "Ge", "Si", "Si", "Ge", "Ge", "Si", "Ge", "Si", "Si"], "positions_A": [[0.0, 0.0, 0.989], [0.0, 1.399, 2.968], [1.978, 2.798, 2.968], [1.978, 4.197, 0.989], [0.0, 0.0, 4.946], [0.0, 1.399, 6.925], [1.978, 2.798, 6.925], [1.978, 4.197, 4.946], [0.0, 5.596, 0.989], [0.0, 6.995, 2.968], [1.978, 8.394, 2.968], [1.978, 9.793, 0.989], [0.0, 5.596, 4.946], [0.0, 6.995, 6.925], [1.978, 8.394, 6.925], [1.978, 9.793, 4.946], [3.957, 0.0, 0.989], [3.957, 1.399, 2.968], [5.935, 2.798, 2.968], [5.935, 4.197, 0.989], [3.957, 0.0, 4.946], [3.957, 1.399, 6.925], [5.935, 2.798, 6.925], [5.935, 4.197, 4.946], [3.957, 5.596, 0.989], [3.957, 6.995, 2.968], [5.935, 8.394, 2.968], [5.935, 9.793, 0.989], [3.957, 5.596, 4.946], [3.957, 6.995, 6.925], [5.935, 8.394, 6.925], [5.935, 9.793, 4.946]]}, "structure_after_relaxing": {"cell_A": [[7.914, 0.0, 0.0], [0.0, 11.192, 0.0], [0.0, 0.0, 7.901]], "symbols": ["Ge", "Ge", "Ge", "Ge", "Ge", "Ge", "Ge", "Si", "Si", "Ge", "Ge", "Ge", "Ge", "Ge", "Ge", "Ge", "Ge", "Ge", "Ge", "Ge", "Ge", "Ge", "Si", "Ge", "Si", "Si", "Ge", "Ge", "Si", "Ge", "Si", "Si"], "positions_A": [[-0.005, 0.0, 0.983], [-0.003, 1.405, 2.972], [1.984, 2.832, 2.989], [1.982, 4.256, 0.987], [-0.035, -0.029, 4.943], [-0.026, 1.435, 6.905], [1.988, 2.839, 6.887], [2.009, 4.23, 4.938], [-0.012, 5.602, 0.979], [-0.006, 6.967, 2.944], [2.008, 8.352, 2.959], [1.986, 9.788, 0.987], [0.019, 5.573, 4.945], [-0.028, 6.996, 6.931], [1.983, 8.375, 6.916], [1.982, 9.781, 4.938], [3.962, 0.006, 0.98], [3.962, 1.399, 2.967], [5.933, 2.815, 2.959], [5.931, 4.227, 0.965], [3.992, -0.023, 4.947], [3.985, 1.429, 6.91], [5.928, 2.823, 6.916], [5.905, 4.203, 4.96], [3.969, 5.622, 1.004], [3.962, 6.947, 2.969], [5.904, 8.369, 2.99], [5.927, 9.759, 0.965], [3.94, 5.595, 4.92], [3.983, 6.973, 6.905], [5.93, 8.39, 6.888], [5.931, 9.753, 4.96]]}}, "second_layer": {"material": "Si0.5Ge0.5", "cell": "one special quasirandom structure of 32 atoms", "unstrained_a_by_Vegards_law_A": 5.541, "mean_strain_in_plane_percent": 0.99, "strain_along_growth_axis_percent": -0.62, "mean_tensile_stress_in_plane_GPa": 2.2, "mean_bond_lengths_A": {"Ge–Ge": 2.452, "Si–Ge": 2.41, "Si–Si": 2.371}, "band_gap_eV": {"HSE06": 0.993, "HSE06 with spin–orbit coupling": 0.962}, "HSE06_valleys_above_conduction_edge_eV": {"Δ": [0.0, 0.0, 0.02], "X": [0.15, 0.15, 0.08], "L": [0.26, 0.26, 0.42, 0.42], "Γ": [1.24]}, "splitting_of_top_two_valence_bands_from_its_parents_under_this_strain_eV": 0.094, "small_cells_own_highest_level_above_the_valence_edge_eV": 0.02, "structure_before_relaxing": {"cell_A": [[7.914, 0.0, 0.0], [0.0, 11.192, 0.0], [0.0, 0.0, 7.79]], "symbols": ["Ge", "Si", "Ge", "Ge", "Ge", "Si", "Si", "Si", "Ge", "Ge", "Si", "Ge", "Ge", "Ge", "Ge", "Si", "Si", "Si", "Si", "Ge", "Si", "Si", "Ge", "Si", "Si", "Ge", "Ge", "Ge", "Si", "Ge", "Si", "Si"], "positions_A": [[0.0, 0.0, 0.974], [0.0, 1.399, 2.921], [1.978, 2.798, 2.921], [1.978, 4.197, 0.974], [0.0, 0.0, 4.869], [0.0, 1.399, 6.816], [1.978, 2.798, 6.816], [1.978, 4.197, 4.869], [0.0, 5.596, 0.974], [0.0, 6.995, 2.921], [1.978, 8.394, 2.921], [1.978, 9.793, 0.974], [0.0, 5.596, 4.869], [0.0, 6.995, 6.816], [1.978, 8.394, 6.816], [1.978, 9.793, 4.869], [3.957, 0.0, 0.974], [3.957, 1.399, 2.921], [5.935, 2.798, 2.921], [5.935, 4.197, 0.974], [3.957, 0.0, 4.869], [3.957, 1.399, 6.816], [5.935, 2.798, 6.816], [5.935, 4.197, 4.869], [3.957, 5.596, 0.974], [3.957, 6.995, 2.921], [5.935, 8.394, 2.921], [5.935, 9.793, 0.974], [3.957, 5.596, 4.869], [3.957, 6.995, 6.816], [5.935, 8.394, 6.816], [5.935, 9.793, 4.869]]}, "structure_after_relaxing": {"cell_A": [[7.914, 0.0, 0.0], [0.0, 11.192, 0.0], [0.0, 0.0, 7.787]], "symbols": ["Ge", "Si", "Ge", "Ge", "Ge", "Si", "Si", "Si", "Ge", "Ge", "Si", "Ge", "Ge", "Ge", "Ge", "Si", "Si", "Si", "Si", "Ge", "Si", "Si", "Ge", "Si", "Si", "Ge", "Ge", "Ge", "Si", "Ge", "Si", "Si"], "positions_A": [[0.0, 0.052, 0.973], [-0.028, 1.43, 2.937], [1.993, 2.765, 2.95], [2.009, 4.181, 0.943], [0.0, -0.007, 4.867], [0.028, 1.43, 6.797], [1.993, 2.766, 6.784], [2.008, 4.177, 4.895], [-0.0, 5.595, 0.973], [0.031, 7.031, 2.938], [1.996, 8.416, 2.951], [2.009, 9.823, 1.004], [0.0, 5.535, 4.867], [-0.031, 7.031, 6.796], [1.995, 8.415, 6.785], [2.009, 9.82, 4.84], [3.957, 0.047, 0.973], [3.986, 1.378, 2.935], [5.921, 2.766, 2.951], [5.905, 4.181, 1.004], [3.957, -0.006, 4.867], [3.928, 1.378, 6.8], [5.921, 2.765, 6.785], [5.906, 4.177, 4.839], [3.957, 5.59, 0.973], [3.925, 6.971, 2.936], [5.918, 8.415, 2.95], [5.905, 9.823, 0.943], [3.957, 5.536, 4.867], [3.989, 6.971, 6.799], [5.918, 8.416, 6.783], [5.905, 9.82, 4.894]]}}, "superlattice_before_relaxing": {"cell_A": [[7.914, 0.0, 0.0], [0.0, 11.192, 0.0], [0.0, 0.0, 31.376]], "symbols": ["Ge", "Ge", "Ge", "Ge", "Ge", "Ge", "Ge", "Si", "Si", "Ge", "Ge", "Ge", "Ge", "Ge", "Ge", "Ge", "Ge", "Ge", "Ge", "Ge", "Ge", "Ge", "Si", "Ge", "Si", "Si", "Ge", "Ge", "Si", "Ge", "Si", "Si", "Ge", "Ge", "Ge", "Ge", "Ge", "Ge", "Ge", "Si", "Si", "Ge", "Ge", "Ge", "Ge", "Ge", "Ge", "Ge", "Ge", "Ge", "Ge", "Ge", "Ge", "Ge", "Si", "Ge", "Si", "Si", "Ge", "Ge", "Si", "Ge", "Si", "Si", "Ge", "Si", "Ge", "Ge", "Ge", "Si", "Si", "Si", "Ge", "Ge", "Si", "Ge", "Ge", "Ge", "Ge", "Si", "Si", "Si", "Si", "Ge", "Si", "Si", "Ge", "Si", "Si", "Ge", "Ge", "Ge", "Si", "Ge", "Si", "Si", "Ge", "Si", "Ge", "Ge", "Ge", "Si", "Si", "Si", "Ge", "Ge", "Si", "Ge", "Ge", "Ge", "Ge", "Si", "Si", "Si", "Si", "Ge", "Si", "Si", "Ge", "Si", "Si", "Ge", "Ge", "Ge", "Si", "Ge", "Si", "Si"], "positions_A": [[7.909, 0.0, 0.983], [7.911, 1.405, 2.972], [1.984, 2.832, 2.989], [1.982, 4.256, 0.987], [7.879, 11.163, 4.943], [7.888, 1.435, 6.905], [1.988, 2.839, 6.887], [2.009, 4.23, 4.938], [7.902, 5.602, 0.979], [7.908, 6.967, 2.944], [2.008, 8.352, 2.959], [1.986, 9.788, 0.987], [0.019, 5.573, 4.945], [7.886, 6.996, 6.931], [1.983, 8.375, 6.916], [1.982, 9.781, 4.938], [3.962, 0.006, 0.98], [3.962, 1.399, 2.967], [5.933, 2.815, 2.959], [5.931, 4.227, 0.965], [3.992, 11.169, 4.947], [3.985, 1.429, 6.91], [5.928, 2.823, 6.916], [5.905, 4.203, 4.96], [3.969, 5.622, 1.004], [3.962, 6.947, 2.969], [5.904, 8.369, 2.99], [5.927, 9.759, 0.965], [3.94, 5.595, 4.92], [3.983, 6.973, 6.905], [5.93, 8.39, 6.888], [5.931, 9.753, 4.96], [7.909, 0.0, 8.884], [7.911, 1.405, 10.872], [1.984, 2.832, 10.89], [1.982, 4.256, 8.888], [7.879, 11.163, 12.844], [7.888, 1.435, 14.806], [1.988, 2.839, 14.788], [2.009, 4.23, 12.839], [7.902, 5.602, 8.88], [7.908, 6.967, 10.844], [2.008, 8.352, 10.86], [1.986, 9.788, 8.888], [0.019, 5.573, 12.846], [7.886, 6.996, 14.831], [1.983, 8.375, 14.817], [1.982, 9.781, 12.839], [3.962, 0.006, 8.88], [3.962, 1.399, 10.868], [5.933, 2.815, 10.859], [5.931, 4.227, 8.865], [3.992, 11.169, 12.848], [3.985, 1.429, 14.81], [5.928, 2.823, 14.817], [5.905, 4.203, 12.86], [3.969, 5.622, 8.905], [3.962, 6.947, 10.869], [5.904, 8.369, 10.891], [5.927, 9.759, 8.866], [3.94, 5.595, 12.82], [3.983, 6.973, 14.806], [5.93, 8.39, 14.788], [5.931, 9.753, 12.861], [0.0, 0.052, 16.775], [7.886, 1.43, 18.738], [1.993, 2.765, 18.751], [2.009, 4.181, 16.744], [0.0, 11.185, 20.668], [0.028, 1.43, 22.598], [1.993, 2.766, 22.585], [2.008, 4.177, 20.696], [0.0, 5.595, 16.775], [0.031, 7.031, 18.74], [1.996, 8.416, 18.752], [2.009, 9.823, 16.805], [0.0, 5.535, 20.668], [7.883, 7.031, 22.597], [1.995, 8.415, 22.586], [2.009, 9.82, 20.641], [3.957, 0.047, 16.775], [3.986, 1.378, 18.736], [5.921, 2.766, 18.752], [5.905, 4.181, 16.805], [3.957, 11.186, 20.668], [3.928, 1.378, 22.601], [5.921, 2.765, 22.586], [5.906, 4.177, 20.641], [3.957, 5.59, 16.775], [3.925, 6.971, 18.737], [5.918, 8.415, 18.751], [5.905, 9.823, 16.744], [3.957, 5.536, 20.668], [3.989, 6.971, 22.6], [5.918, 8.416, 22.584], [5.905, 9.82, 20.696], [0.0, 0.052, 24.562], [7.886, 1.43, 26.526], [1.993, 2.765, 26.538], [2.009, 4.181, 24.531], [0.0, 11.185, 28.456], [0.028, 1.43, 30.385], [1.993, 2.766, 30.372], [2.008, 4.177, 28.483], [0.0, 5.595, 24.562], [0.031, 7.031, 26.527], [1.996, 8.416, 26.54], [2.009, 9.823, 24.593], [0.0, 5.535, 28.456], [7.883, 7.031, 30.384], [1.995, 8.415, 30.373], [2.009, 9.82, 28.428], [3.957, 0.047, 24.562], [3.986, 1.378, 26.523], [5.921, 2.766, 26.539], [5.905, 4.181, 24.593], [3.957, 11.186, 28.456], [3.928, 1.378, 30.388], [5.921, 2.765, 30.373], [5.906, 4.177, 28.428], [3.957, 5.59, 24.562], [3.925, 6.971, 26.524], [5.918, 8.415, 26.538], [5.905, 9.823, 24.531], [3.957, 5.536, 28.456], [3.989, 6.971, 30.387], [5.918, 8.416, 30.372], [5.905, 9.82, 28.483]]}, "superlattice_after_relaxing": {"cell_A": [[7.914, 0.0, 0.0], [0.0, 11.192, 0.0], [0.0, 0.0, 31.376]], "symbols": ["Ge", "Ge", "Ge", "Ge", "Ge", "Ge", "Ge", "Si", "Si", "Ge", "Ge", "Ge", "Ge", "Ge", "Ge", "Ge", "Ge", "Ge", "Ge", "Ge", "Ge", "Ge", "Si", "Ge", "Si", "Si", "Ge", "Ge", "Si", "Ge", "Si", "Si", "Ge", "Ge", "Ge", "Ge", "Ge", "Ge", "Ge", "Si", "Si", "Ge", "Ge", "Ge", "Ge", "Ge", "Ge", "Ge", "Ge", "Ge", "Ge", "Ge", "Ge", "Ge", "Si", "Ge", "Si", "Si", "Ge", "Ge", "Si", "Ge", "Si", "Si", "Ge", "Si", "Ge", "Ge", "Ge", "Si", "Si", "Si", "Ge", "Ge", "Si", "Ge", "Ge", "Ge", "Ge", "Si", "Si", "Si", "Si", "Ge", "Si", "Si", "Ge", "Si", "Si", "Ge", "Ge", "Ge", "Si", "Ge", "Si", "Si", "Ge", "Si", "Ge", "Ge", "Ge", "Si", "Si", "Si", "Ge", "Ge", "Si", "Ge", "Ge", "Ge", "Ge", "Si", "Si", "Si", "Si", "Ge", "Si", "Si", "Ge", "Si", "Si", "Ge", "Ge", "Ge", "Si", "Ge", "Si", "Si"], "positions_A": [[7.917, 0.017, 0.952], [7.912, 1.404, 2.959], [1.983, 2.833, 2.985], [1.985, 4.219, 0.957], [7.876, 11.162, 4.932], [7.887, 1.436, 6.896], [1.989, 2.84, 6.876], [2.01, 4.235, 4.931], [7.913, 5.596, 0.975], [7.911, 6.964, 2.937], [2.009, 8.354, 2.947], [1.988, 9.785, 0.967], [0.02, 5.576, 4.942], [7.886, 6.999, 6.926], [1.984, 8.378, 6.912], [1.982, 9.783, 4.929], [3.953, 0.025, 0.929], [3.961, 1.4, 2.942], [5.934, 2.818, 2.956], [5.929, 4.237, 0.97], [3.995, 11.169, 4.929], [3.986, 1.428, 6.899], [5.928, 2.824, 6.914], [5.904, 4.204, 4.959], [3.957, 5.616, 1.014], [3.959, 6.945, 2.97], [5.904, 8.372, 2.98], [5.926, 9.777, 0.962], [3.941, 5.599, 4.92], [3.984, 6.975, 6.902], [5.929, 8.392, 6.883], [5.931, 9.749, 4.954], [7.909, 0.004, 8.879], [7.911, 1.407, 10.872], [1.983, 2.837, 10.884], [1.983, 4.255, 8.878], [7.878, 11.158, 12.842], [7.888, 1.436, 14.8], [1.995, 2.823, 14.767], [2.013, 4.234, 12.833], [7.903, 5.602, 8.87], [7.908, 6.964, 10.832], [2.009, 8.35, 10.86], [1.987, 9.79, 8.887], [0.021, 5.58, 12.839], [7.885, 7.029, 14.804], [1.993, 8.398, 14.843], [1.986, 9.781, 12.844], [3.963, 0.011, 8.881], [3.963, 1.405, 10.876], [5.934, 2.822, 10.864], [5.931, 4.227, 8.864], [3.994, 11.168, 12.858], [3.985, 1.398, 14.85], [5.921, 2.81, 14.822], [5.902, 4.206, 12.872], [3.968, 5.622, 8.897], [3.963, 6.946, 10.857], [5.904, 8.367, 10.88], [5.927, 9.761, 8.859], [3.94, 5.602, 12.807], [3.986, 6.974, 14.791], [5.921, 8.411, 14.78], [5.928, 9.752, 12.846], [-0.009, 0.036, 16.805], [7.884, 1.431, 18.751], [1.994, 2.763, 18.755], [2.007, 4.215, 16.772], [0.001, 11.186, 20.679], [0.028, 1.431, 22.606], [1.993, 2.765, 22.594], [2.009, 4.172, 20.703], [-0.012, 5.6, 16.778], [0.028, 7.033, 18.746], [1.997, 8.414, 18.765], [2.01, 9.827, 16.826], [0.001, 5.53, 20.671], [7.882, 7.028, 22.602], [1.995, 8.412, 22.59], [2.01, 9.819, 20.65], [3.967, 0.03, 16.822], [3.988, 1.375, 18.76], [5.919, 2.764, 18.755], [5.905, 4.171, 16.798], [3.955, 11.186, 20.686], [3.927, 1.379, 22.609], [5.92, 2.764, 22.587], [5.905, 4.176, 20.641], [3.968, 5.596, 16.765], [3.928, 6.97, 18.736], [5.917, 8.411, 18.763], [5.904, 9.804, 16.747], [3.956, 5.531, 20.669], [3.989, 6.968, 22.603], [5.918, 8.415, 22.588], [5.904, 9.823, 20.703], [-0.001, 0.05, 24.566], [7.884, 1.429, 26.527], [1.994, 2.76, 26.545], [2.009, 4.181, 24.54], [-0.001, 11.189, 28.458], [0.027, 1.431, 30.39], [1.987, 2.78, 30.389], [2.006, 4.174, 28.489], [-0.001, 5.595, 24.572], [0.031, 7.034, 26.54], [1.996, 8.419, 26.54], [2.01, 9.822, 24.594], [-0.001, 5.528, 28.462], [7.884, 6.999, 30.413], [1.988, 8.391, 30.347], [2.007, 9.822, 28.424], [3.957, 0.045, 24.562], [3.986, 1.372, 26.517], [5.919, 2.761, 26.536], [5.904, 4.181, 24.595], [3.956, 11.188, 28.447], [3.928, 1.408, 30.35], [5.926, 2.776, 30.368], [5.907, 4.175, 28.419], [3.957, 5.591, 24.57], [3.924, 6.97, 26.538], [5.917, 8.417, 26.55], [5.903, 9.821, 24.537], [3.957, 5.528, 28.47], [3.987, 6.969, 30.401], [5.926, 8.396, 30.379], [5.906, 9.82, 28.499]]}, "run_times": ["r²SCAN+rVV10 relaxation of a strained layer in VASP, 2 runs (32 atoms): 1,070 to 1,791 s each on 16 vCPUs (AMD EPYC).", "r²SCAN and HSE06 levels of a strained layer in VASP, 2 runs (32 atoms): 1,864 to 3,064 s each on 16 vCPUs (AMD EPYC, Intel Xeon).", "r²SCAN levels of a strained layer, without and with spin–orbit coupling, in VASP, 2 runs (32 atoms): 705 to 1,555 s each on 16 vCPUs (AMD EPYC, Intel Xeon).", "r²SCAN relaxation of the superlattice in VASP (128 atoms): 1,510 s on 60 vCPUs (AMD EPYC)."]}